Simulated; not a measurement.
{"formula": "LaMn2AsN2", "space_group": "P2_1/m", "property": "lattice thermal conductivity", "of": {"temperature_K": 300}, "method": {"name": "harmonic phonons by finite displacements in r²SCAN", "program": "Our DFT code for the forces and phonopy 4.13 for the interpolation, with our own scripts for the force constants and sums", "known_error": "In our tests of r²SCAN, 11 of 136 crystals with a measured structure had an imaginary mode, and in 7 crystals whose lowest mode was at 20i to 73i cm⁻¹, VASP's lay within 9 cm⁻¹ of it."}, "notes": ["The electrons are smeared by 0.15 eV, which weakens any anomaly that comes from the Fermi surface.", "The k-points can move a metal's low modes far: in our tests a denser mesh raised one by half in one metal, and made a large imaginary one real in another.", "The spectrum is that of this magnetic state, and weak moments that the real metal lacks could hide an instability.", "Wavevectors q are in the reciprocal axes of the conventional cell.", "The remaining notes are on the crystal's structure and ground state.", "r²SCAN can give a metal moments that are too large, or that the real one lacks, and can choose the wrong order."], "caution": "Some of these results are doubtful; see the notes after them.", "structure": {"cell": {"a": 5.949, "b": 4.765, "c": 7.038, "beta": 109.92}, "sites": [["La", "2e", 0.1881, 0.25, 0.3637], ["Mn", "4f", 0.3761, 0.4999, 0.8184], ["As", "2e", 0.747, 0.25, 0.9343], ["N", "2e", 0.1418, 0.25, 0.6946], ["N", "2e", 0.597, 0.25, 0.3673]], "relaxed_in": "r²SCAN", "starting_structure": "a calculated one from the Alexandria database"}, "values": {"conductivity_W_per_m_K": null}, "ground_state": {"method": "r²SCAN", "program": "our DFT code", "energy_above_hull_meV_per_atom": 282, "magnetic_order": "antiferromagnetic", "kind_of_order_is_decided_in_this_method": false}, "notes_on_the_results": {"notes": ["No conductivity was calculated, since the Boltzmann equation needs every phonon to be real.", "The imaginary modes weren't calculated again with more k-points, although too few can make one where the bands are steep.", "There are imaginary modes at 8 of the 8 wavevectors that were calculated. The lowest calculated mode is 418i cm⁻¹ at q = (0, 1/2, 1/2). It has 73% of its kinetic energy on N and 20% on Mn. N moves furthest. So in r²SCAN the crystal would distort at 0 K, but that functional can invent such a mode in a magnetic metal. In our test it gave a stable ferromagnet (hcp Co) a mode of about 250i cm⁻¹ in two codes, where PBEsol has a real one at 266 cm⁻¹.", "The remaining notes are on the crystal's structure and ground state.", "The magnetic order is undecided, since the lowest states are too close to rank with confidence.", "Against the structure on which the magnetic orders were first compared, the lowest one's relaxation shifts atoms by up to 0.06 Å.", "The ground state's bands, in r²SCAN, touch or overlap only slightly, and that functional can close a real gap."]}, "run_times": {"this_property": ["Our DFT code, r²SCAN single point, 92 runs (spin-polarised): from 46 s (24 atoms, 192 k-points) to 11 min (48 atoms, 96 k-points) on 16 vCPUs (AMD EPYC), summing to 8.0 h.", "phonopy, phonon spectrum and thermal properties from given force constants (12 atoms): 3 s on 4 vCPUs (AMD EPYC).", "phonopy, phonon density of states from given force constants (12 atoms): 2 s on 4 vCPUs (AMD EPYC).", "Together these used 128 vCPU-hours."]}}